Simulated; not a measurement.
{"formula": "Mg3Rh3Ge", "space_group": "R-3m", "property": "optical response and colour of a metal", "method": {"name": "r²SCAN", "program": "dft", "known_error": "In our tests on 21 metals, its reflectance near 633 nm missed the measured one by 4 percentage points in the median, but by 19 to 28 in copper, TiN and AuAl₂, and in an earlier test by 38 in VN."}, "notes": ["The spectrum is that of independent particles, without local fields or spin–orbit coupling. The free electrons' damping isn't calculated, but taken as 0.1 eV. The transitions between bands are smeared by 0.1 eV, and their lifetimes, which would smooth peaks and dips, are left out.", "A reflectance is a flat surface's at normal incidence, and the colour is that of its mirror reflection in daylight. They and ε are means over polarisations. The film is free-standing and has that mean ε, and the sunlight is AM1.5G. The sphere is far smaller than the wavelength, and a value for a range is a mean over photon energy. The dip is the lowest clear local minimum from 390 to 750 nm, and its place is only rough.", "The lowest plasmon is taken as the first energy at which ε₁ rises through zero with an ε₂ under 2, or under 5 if that zero is sharp. The strongest peak of energy loss can lie far higher. Over 8 eV ε₁ often grazes zero, so the plasmon can be many eV wide, and another zero could have counted. Its energy hasn't been tested against measurement."], "values": {"unscreened_plasma_energy_of_free_electrons_eV": 3.71, "least_unscreened_plasma_energy_over_polarisations_eV": 3.45, "polarisation_of_plasmon_and_onset": "across c", "lowest_plasmon_eV": 16.98, "interband_onset_eV": null, "reflectance_percent": {"450 nm": 57, "550 nm": 59, "633 nm": 56, "650 nm": 55}, "permittivity_at_633_nm": {"ε1": 1.4, "ε2": 25}, "dip_in_reflectance": {"wavelength_nm": 700, "reflectance_percent": 54}, "interband_ε2": {"0.5 eV": 17, "0.75 eV": 15, "1 eV": 30, "1.25 eV": 38, "1.5 eV": 26, "2 eV": 25, "3 eV": 8.7, "5 eV": 8.4}, "colour_CIELAB": {"L*": 81, "a*": -3, "b*": 2, "C*": 4}, "sunlight_absorbed_by_an_opaque_piece_percent": 43, "daylight_through_a_10_nm_film_percent": 20, "width_of_hyperbolic_range_eV": 0.0, "absorption_of_a_small_sphere_in_water_um2_per_um3": {"400 to 700 nm": 18, "700 to 1350 nm": 4.5}, "mean_interband_ε2_from_800_to_2500_nm": 26}, "structure": {"cell": {"a": 8.457, "c": 5.41}, "sites": [["Mg", "9d", 0.5, 0, 0.5], ["Rh", "9e", 0.5, 0, 0], ["Ge", "3b", 0, 0, 0.5]], "relaxed_in": "r²SCAN", "starting_structure": "a calculated one from the Alexandria database"}, "ground_state": {"method": "r²SCAN", "program": "dft", "energy_above_hull_meV_per_atom": 22, "magnetic_order": "none"}, "notes_on_the_results": {"notes": ["The free electrons' plasma energy is 3.71 eV (3.8 across c and 3.4 along c). The plasmon is given for light polarised across c, where the crystal conducts best. That polarisation's ε₁ first rises through zero at 0.64 eV, but with an ε₂ of 21 that is too damped to count as a plasmon. The lowest zero that is sharp, or has little loss, is the plasmon at 16.98 eV.", "Up to 8 eV, the mean ε₂ of the transitions between bands has local peaks of 41 at 1.2 eV and 8.4 at 5.0 eV. For light polarised across c, the ε₂ of the transitions between bands is already over 1 at 0.3 eV, the lowest energy that is looked at, so no onset is given. A clear window, in which it stays under 1 just above the plasmon, is looked for only where the plasmon lies under 5 eV.", "At 633 nm, by axis, ε is −0.26 + 28i across c and 4.9 + 20i along c. Depending on the polarisation, it reflects 59% across c and 51% along c, a contrast of 8 points.", "Between 0.5 and 5 eV, a small sphere of it in water absorbs with its most prominent peak at 4.08 eV, where its cross-section for each volume is 58 μm² per μm³ and ε is −1.6 + 6.3i for the polarisation that absorbs most. The sphere's plasmon needs ε₁ near −3.5 and a small ε₂.", "From 1.28 eV to 1.69 eV, ε₁ is negative for one polarisation and positive for another, and that is the widest of several such stretches. But to count as hyperbolic it has to be larger in size than ε₂ in both, and no such range is 0.05 eV wide. Within that stretch it comes nearest at 1.40 eV, where ε is −2.6 + 33i across c and 6.3 + 22i along c."]}, "run_times": {"this_property": ["r²SCAN single point with independent-particle optics (7 atoms, 500 k-points, 98 bands, k·p interpolation between the k-points): 70 s on 4 vCPUs (AMD EPYC)."]}}